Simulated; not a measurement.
{"material": "amorphous Al₀.₆Si₀.₄O₁.₇ on monolayer MoTe₂", "family": "amorphous insulators on monolayer channels", "design": {"channel": "MoTe2", "host": "Al", "guest": "Si", "share": 0.4, "nitrogen": 0}, "what": "one cell of amorphous Al₀.₆Si₀.₄O₁.₇", "formula": "Al26O73Si17", "method": "Quenched from the melt with the learned potential PET-MAD, which also gave the vibrations, and relaxed with its cell in r²SCAN (our DFT code). The gap with vibrations is from one snapshot, so its difference from the gap at rest is noisy. A gap is at Γ. It passes over one filled level for every 20 anions, and up to as many empty ones that are spread over fewer than ten atoms. The optical permittivity is from r²SCAN in VASP.", "check_against_measurements": {"summary": "This method failed its check, against 20 barriers for holes by photoemission on MoS₂ and WS₂ of one or more layers. A change of insulator was 1.31 eV off (root mean square), where 0.5 was allowed and predicting no change gives 1.28. The values were 1.0 eV off, and the worst, one each of TiO₂ and ZnO, 2.5 eV. Three changes of channel on silica were 0.95 eV off, against 0.57. Six conduction edges by internal photoemission were from 0.4 eV too low to 1.4 eV too high. These figures are from before hydrogen was tethered to the anions in the melt. The channel's gap, which the barrier for electrons subtracts, is unchecked, as are the density, the permittivity and the bonds.", "properties": {}}, "caveats": ["By our own rule, a cell is partly crystallised if its cations' strongest Bragg peak is over half a perfect crystal's. Glassy ones have 0.15 to 0.4 of it, and some lie between.", "The hybrid's gaps of these glasses can miss those of real films by about 2 eV either way. Silica's is 9.9 eV against a measured 8.9 (Afanas'ev and Stesmans, 2000)."], "quench_ps": 13.8, "partly_crystallised": false, "density_g_cm3": 2.575, "optical_permittivity_zz": 2.414, "gap_ev": {"r2scan": 4.845, "hse06": 5.95, "dielectric_dependent_pbe0": 8.392, "dielectric_dependent_pbe0_with_vibrations": 8.117}, "cations": {"Al": {"anions_around": 4.308, "median_bond_angstrom": 1.793}, "Si": {"anions_around": 4.0, "median_bond_angstrom": 1.623}}, "largest_force_left_ev_angstrom": 0.033, "structure_from_learned_potential": {"lattice_angstrom": [[11.563, 0.0, 0.0], [0.0, 11.563, 0.0], [0.0, 0.0, 11.563]], "sites_fractional": [["Al", 0.6254, 0.2949, 0.4038], ["O", 0.3918, 0.9923, 0.9697], ["O", 0.834, 0.5646, 0.902], ["O", 0.1908, 0.1742, 0.5629], ["O", 0.4323, 0.663, 0.7722], ["O", 0.3456, 0.7974, 0.3872], ["Al", 0.1132, 0.9834, 0.7766], ["Al", 0.0209, 0.4577, 0.3714], ["O", 0.1075, 0.3573, 0.4388], ["Si", 0.7969, 0.4572, 0.2553], ["O", 0.3252, 0.3269, 0.4904], ["O", 0.8597, 0.3227, 0.9198], ["Si", 0.3102, 0.043, 0.0885], ["Si", 0.2907, 0.705, 0.127], ["O", 0.5118, 0.417, 0.4181], ["O", 0.6292, 0.3045, 0.018], ["O", 0.5826, 0.8856, 0.0774], ["Si", 0.0926, 0.9368, 0.1833], ["O", 0.7083, 0.1689, 0.4107], ["O", 0.1663, 0.9639, 0.6176], ["Al", 0.3925, 0.4472, 0.1468], ["Al", 0.1412, 0.4457, 0.7802], ["O", 0.9127, 0.9327, 0.5274], ["O", 0.1573, 0.9274, 0.3112], ["Al", 0.8617, 0.4385, 0.8291], ["Al", 0.5247, 0.8012, 0.2505], ["O", 0.922, 0.4016, 0.2757], ["O", 0.8156, 0.9517, 0.094], ["O", 0.1385, 0.7642, 0.4651], ["O", 0.1938, 0.5736, 0.8569], ["O", 0.7452, 0.8877, 0.6915], ["O", 0.2333, 0.7413, 0.0078], ["O", 0.3888, 0.043, 0.202], ["O", 0.7652, 0.4368, 0.7012], ["Al", 0.6826, 0.8092, 0.8066], ["Si", 0.4268, 0.7095, 0.6412], ["O", 0.2005, 0.9577, 0.0946], ["O", 0.8054, 0.1224, 0.6276], ["O", 0.968, 0.9888, 0.769], ["Al", 0.9427, 0.7031, 0.2163], ["Al", 0.0185, 0.6819, 0.4278], ["O", 0.7017, 0.3899, 0.3236], ["Si", 0.4034, 0.3344, 0.3795], ["O", 0.9161, 0.7755, 0.3614], ["O", 0.9936, 0.4797, 0.743], ["O", 0.8495, 0.6942, 0.096], ["Si", 0.5379, 0.9553, 0.9665], ["Al", 0.2541, 0.4935, 0.9707], ["O", 0.597, 0.0797, 0.9541], ["O", 0.6368, 0.2604, 0.7899], ["Al", 0.7305, 0.8306, 0.0925], ["Al", 0.5314, 0.5658, 0.4549], ["Al", 0.6522, 0.892, 0.57], ["Si", 0.9886, 0.5884, 0.6462], ["O", 0.6387, 0.281, 0.5706], ["Al", 0.7336, 0.5865, 0.642], ["O", 0.9935, 0.5506, 0.5064], ["O", 0.5147, 0.9248, 0.3586], ["Si", 0.8703, 0.6862, 0.9557], ["Al", 0.421, 0.8797, 0.4836], ["Al", 0.868, 0.9886, 0.6631], ["O", 0.2909, 0.5589, 0.1064], ["Al", 0.1729, 0.8042, 0.6327], ["O", 0.8402, 0.9935, 0.3123], ["O", 0.6568, 0.6669, 0.7477], ["O", 0.7641, 0.7829, 0.9326], ["O", 0.5372, 0.4757, 0.1545], ["O", 0.6066, 0.0345, 0.5597], ["O", 0.4166, 0.7507, 0.1555], ["O", 0.8214, 0.1743, 0.1426], ["O", 0.0968, 0.6714, 0.663], ["O", 0.4273, 0.6044, 0.5528], ["O", 0.5571, 0.8798, 0.8508], ["O", 0.4091, 0.2076, 0.8717], ["O", 0.9981, 0.7172, 0.9174], ["O", 0.3662, 0.0556, 0.6828], ["Si", 0.8522, 0.8967, 0.41], ["O", 0.3653, 0.3911, 0.006], ["Si", 0.6972, 0.1406, 0.5456], ["Si", 0.6433, 0.3551, 0.6936], ["Si", 0.2157, 0.8057, 0.3491], ["O", 0.2706, 0.1726, 0.0629], ["O", 0.0087, 0.0481, 0.177], ["O", 0.0321, 0.5994, 0.3004], ["Si", 0.2675, 0.0591, 0.5841], ["O", 0.5467, 0.6729, 0.3484], ["O", 0.7285, 0.8298, 0.4497], ["O", 0.6779, 0.5925, 0.5017], ["O", 0.3403, 0.3753, 0.2649], ["O", 0.8003, 0.5939, 0.2906], ["O", 0.6816, 0.7827, 0.2311], ["O", 0.1799, 0.3664, 0.9062], ["O", 0.2098, 0.7176, 0.2407], ["O", 0.5519, 0.4593, 0.7019], ["Al", 0.2893, 0.2653, 0.9508], ["Al", 0.7915, 0.2821, 0.045], ["O", 0.1998, 0.0857, 0.8446], ["O", 0.3234, 0.7999, 0.6124], ["Si", 0.1947, 0.3131, 0.5375], ["O", 0.5928, 0.52, 0.9401], ["Al", 0.561, 0.2149, 0.908], ["O", 0.7593, 0.4364, 0.1128], ["Al", 0.1445, 0.7247, 0.8888], ["Al", 0.3469, 0.0712, 0.8298], ["Si", 0.8668, 0.0462, 0.1796], ["Al", 0.5492, 0.572, 0.8055], ["O", 0.8675, 0.6514, 0.6536], ["O", 0.1873, 0.3852, 0.6556], ["O", 0.0241, 0.8189, 0.1622], ["O", 0.524, 0.8101, 0.5845], ["Al", 0.4419, 0.06, 0.34], ["O", 0.1667, 0.8376, 0.7896], ["O", 0.3479, 0.0217, 0.4688], ["Si", 0.6239, 0.4448, 0.0522], ["Al", 0.7006, 0.6927, 0.3592], ["O", 0.4817, 0.2134, 0.3627]]}, "structure_after_r2scan": {"lattice_angstrom": [[12.056, 0.014, -0.168], [0.014, 11.243, 0.031], [-0.168, 0.031, 11.168]], "sites_fractional": [["Al", 0.5911, 0.2954, 0.3912], ["O", 0.3889, 0.9923, 0.9672], ["O", 0.838, 0.5565, 0.906], ["O", 0.2189, 0.1941, 0.5714], ["O", 0.4182, 0.6142, 0.798], ["O", 0.3476, 0.8158, 0.4419], ["Al", 0.1042, 0.009, 0.7544], ["Al", 0.0163, 0.4519, 0.3684], ["O", 0.1069, 0.3451, 0.4199], ["Si", 0.7897, 0.435, 0.2725], ["O", 0.3172, 0.3645, 0.4715], ["O", 0.8614, 0.3076, 0.9248], ["Si", 0.3153, 0.0657, 0.0832], ["Si", 0.3006, 0.731, 0.1143], ["O", 0.506, 0.4323, 0.4055], ["O", 0.634, 0.2825, 0.0159], ["O", 0.5896, 0.9078, 0.1002], ["Si", 0.1101, 0.9561, 0.1961], ["O", 0.6117, 0.1315, 0.3901], ["O", 0.1753, 0.9741, 0.5983], ["Al", 0.405, 0.4743, 0.1202], ["Al", 0.1402, 0.4706, 0.768], ["O", 0.9146, 0.9013, 0.5532], ["O", 0.1909, 0.941, 0.3158], ["Al", 0.8654, 0.4275, 0.8325], ["Al", 0.5336, 0.8154, 0.2391], ["O", 0.916, 0.394, 0.2769], ["O", 0.8371, 0.9381, 0.113], ["O", 0.1482, 0.7684, 0.4605], ["O", 0.1837, 0.6075, 0.8382], ["O", 0.7373, 0.8776, 0.719], ["O", 0.2212, 0.7795, 0.008], ["O", 0.401, 0.0553, 0.1916], ["O", 0.7669, 0.4173, 0.6971], ["Al", 0.6761, 0.7887, 0.8334], ["Si", 0.407, 0.6947, 0.6604], ["O", 0.1964, 0.0027, 0.0963], ["O", 0.7723, 0.0843, 0.5842], ["O", 0.9649, 0.039, 0.7521], ["Al", 0.9782, 0.7115, 0.2238], ["Al", 0.0309, 0.6763, 0.4517], ["O", 0.7124, 0.3434, 0.3392], ["Si", 0.3888, 0.3682, 0.3562], ["O", 0.9232, 0.7658, 0.3698], ["O", 0.99, 0.4789, 0.7476], ["O", 0.8852, 0.6621, 0.1177], ["Si", 0.5253, 0.9413, 0.9743], ["Al", 0.3107, 0.5438, 0.9028], ["O", 0.5913, 0.0535, 0.9265], ["O", 0.654, 0.2302, 0.7813], ["Al", 0.7289, 0.8423, 0.105], ["Al", 0.5149, 0.5796, 0.4586], ["Al", 0.6471, 0.8569, 0.5934], ["Si", 0.9619, 0.5802, 0.6402], ["O", 0.6255, 0.2602, 0.5585], ["Al", 0.7185, 0.5702, 0.6498], ["O", 0.9683, 0.5299, 0.5028], ["O", 0.5142, 0.9276, 0.3502], ["Si", 0.8764, 0.674, 0.9745], ["Al", 0.4492, 0.912, 0.4936], ["Al", 0.8572, 0.9835, 0.6691], ["O", 0.3265, 0.5955, 0.0591], ["Al", 0.1633, 0.8095, 0.6266], ["O", 0.8396, 0.9893, 0.3376], ["O", 0.644, 0.653, 0.7573], ["O", 0.7623, 0.7676, 0.9627], ["O", 0.5435, 0.4566, 0.1613], ["O", 0.5771, 0.9959, 0.5675], ["O", 0.4202, 0.7884, 0.1378], ["O", 0.8231, 0.1645, 0.1583], ["O", 0.0547, 0.683, 0.6221], ["O", 0.4169, 0.5917, 0.5651], ["O", 0.5461, 0.8342, 0.8818], ["O", 0.4233, 0.2083, 0.8516], ["O", 0.9871, 0.7253, 0.9202], ["O", 0.3724, 0.0324, 0.6783], ["Si", 0.8528, 0.8776, 0.4284], ["O", 0.4057, 0.4221, 0.9695], ["Si", 0.6533, 0.1102, 0.5284], ["Si", 0.6516, 0.333, 0.6871], ["Si", 0.2384, 0.8124, 0.3611], ["O", 0.2972, 0.2012, 0.0429], ["O", 0.0121, 0.0533, 0.2111], ["O", 0.0491, 0.5986, 0.3123], ["Si", 0.28, 0.0661, 0.5733], ["O", 0.5368, 0.6833, 0.345], ["O", 0.7284, 0.8163, 0.4645], ["O", 0.6546, 0.595, 0.5118], ["O", 0.332, 0.4276, 0.2411], ["O", 0.7727, 0.5681, 0.3138], ["O", 0.6845, 0.7733, 0.2337], ["O", 0.2284, 0.3982, 0.8694], ["O", 0.2472, 0.7219, 0.2476], ["O", 0.5632, 0.4386, 0.7032], ["Al", 0.3245, 0.2959, 0.9277], ["Al", 0.7942, 0.2699, 0.0516], ["O", 0.2055, 0.0937, 0.8265], ["O", 0.295, 0.7623, 0.672], ["Si", 0.1985, 0.3308, 0.5249], ["O", 0.6161, 0.5108, 0.9488], ["Al", 0.568, 0.1984, 0.896], ["O", 0.7555, 0.4154, 0.1236], ["Al", 0.1259, 0.7475, 0.8923], ["Al", 0.3455, 0.0717, 0.8235], ["Si", 0.877, 0.0403, 0.2036], ["Al", 0.5508, 0.5458, 0.8163], ["O", 0.845, 0.6385, 0.6586], ["O", 0.1752, 0.4212, 0.6311], ["O", 0.0534, 0.8293, 0.1726], ["O", 0.5068, 0.7967, 0.612], ["Al", 0.4634, 0.0798, 0.33], ["O", 0.1228, 0.8531, 0.776], ["O", 0.3675, 0.0506, 0.4606], ["Si", 0.6283, 0.4239, 0.0604], ["Al", 0.6886, 0.6803, 0.3648], ["O", 0.4535, 0.2435, 0.3298]]}, "run_times": ["r²SCAN and HSE06 on the channel in our DFT code, 2 runs (3 to 12 atoms): 17 to 235 s each on 16 vCPUs (AMD EPYC, Intel Xeon).", "melt, quench and vibrations of the glass with PET-MAD, 6 runs (116 atoms): 2,317 to 2,415 s each on 4 vCPUs (AMD EPYC).", "r²SCAN relaxation of the glass in our DFT code, 6 runs (116 atoms): 118 to 211 s each on 16 vCPUs (AMD EPYC, Intel Xeon).", "levels of the glass in our DFT code, once with HSE06 and twice with dielectric-dependent PBE0, 6 runs (116 atoms): 167 to 314 s each on 16 vCPUs (AMD EPYC, Intel Xeon).", "melt and quench of the film with PET-MAD, 16 runs (174 atoms): 2,805 to 3,688 s each on 4 vCPUs (AMD EPYC).", "relaxation of the sheet on the film with PET-MAD and D3, 16 runs (210 atoms): 420 to 1,103 s each on 4 vCPUs (AMD EPYC, Intel Xeon).", "r²SCAN+rVV10 relaxation of the stack in our DFT code, 16 runs (210 atoms): 87 to 347 s each on 16 vCPUs (AMD EPYC, Intel Xeon)."]}